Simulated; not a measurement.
{"formula": "Ta2O5", "space_group": "Pmmn", "property": "Seebeck coefficient against doping and temperature", "of": {"carriers": "electrons"}, "method": {"name": "Boltzmann equation at a constant relaxation time, on r²SCAN's bands with spin–orbit coupling", "program": "The DFT code and BoltzTraP2 26.3.1", "known_error": "In our only tests with gaps over 1 eV in r²SCAN, on three oxides and TiCoSb, whose gaps reach 2.2 eV, it fell short of all 14 measured coefficients, typically by a third. Our checks add no k-points between the lines that a note describes, so a value can occasionally be off by several times what they show, above all where many bands cross near an edge, as in a supercell."}, "notes": ["Each mass is that of one parabolic band with as many electrons and the same conductivity or Seebeck coefficient.", "While one sign of carrier conducts, the coefficient depends on how the relaxation time changes with energy, and not on its length. The second set of values has scattering in proportion to the density of states, which in doped crystals missed measurements by more, nearly always falling short, and sometimes had the wrong sign.", "The highest power factor is sought among the dopings of 10¹⁷ to 10²¹ per cm³ that give the coefficient the carriers' own sign, and leave the Fermi level within 0.5 eV of the gap.", "Doping only moves the Fermi level in the static crystal's bands, which is crude at 10²¹ per cm³. Phonon drag and polarons are left out, and whether the crystal can be so doped or so heated isn't calculated.", "The remaining notes are on the crystal's structure and ground state.", "The gap in r²SCAN is typically 20 to 30% too narrow, by our tests."], "caution": "Some of these results are doubtful; see the notes after them.", "structure": {"origin_choice": 2, "cell": {"a": 3.837, "b": 13.004, "c": 3.876}, "sites": [["Ta", "4e", 0.25, 0.1041, 0.0299], ["O", "2a", 0.25, 0.25, 0.0062], ["O", "4e", 0.25, 0.1008, 0.5095], ["O", "4e", 0.25, 0.5649, 0.9973]], "relaxed_in": "r²SCAN", "starting_structure": "a calculated one from the Materials Project"}, "values": {"net_doping_per_cm3": [1e+18, 1e+19, 1e+20, 1e+21], "seebeck_coefficient_microvolt_per_K": {"300 K": [-520, -325, -152, -46], "600 K": [-629, -432, -242, -94], "900 K": [-691, -493, -299, -131]}, "seebeck_coefficient_with_scattering_by_density_of_states_microvolt_per_K": {"300 K": [-449, -256, -90, -25], "600 K": [-553, -356, -171, -49], "900 K": [-617, -419, -228, -79]}, "seebeck_coefficient_by_axis_microvolt_per_K": {"a": {"300 K": [-504, -309, -128, -21], "600 K": [-589, -391, -199, -57], "900 K": [-644, -446, -252, -94]}, "b": {"300 K": [-590, -405, -274, -37], "600 K": [-704, -506, -304, -85], "900 K": [-721, -523, -322, -112]}, "c": {"300 K": [-529, -334, -163, -53], "600 K": [-644, -447, -257, -103], "900 K": [-706, -508, -314, -140]}}, "conductivity_over_relaxation_time_1e18_per_ohm_m_s": {"300 K": [0.053, 0.52, 5.0, 38], "600 K": [0.046, 0.46, 4.4, 37], "900 K": [0.041, 0.41, 4.0, 35]}, "conductivity_over_relaxation_time_by_axis_1e18_per_ohm_m_s": {"a": {"300 K": [0.062, 0.61, 5.4, 20], "600 K": [0.043, 0.42, 3.8, 19], "900 K": [0.031, 0.31, 2.9, 18]}, "b": {"300 K": [0.0025, 0.024, 0.3, 6.8], "600 K": [0.0045, 0.045, 0.5, 6.0], "900 K": [0.0051, 0.051, 0.53, 5.3]}, "c": {"300 K": [0.094, 0.94, 9.3, 86], "600 K": [0.091, 0.91, 9.0, 85], "900 K": [0.087, 0.87, 8.6, 82]}}, "fermi_level_above_the_conduction_band_bottom_eV": {"300 K": [-0.09, -0.02, 0.05, 0.23], "600 K": [-0.24, -0.12, 0.01, 0.21], "900 K": [-0.42, -0.24, -0.06, 0.19]}, "conductivity_mass_in_electron_masses": {"300 K": [0.54, 0.54, 0.56, 0.75], "600 K": [0.61, 0.61, 0.63, 0.77], "900 K": [0.69, 0.69, 0.7, 0.81]}, "seebeck_mass_in_electron_masses": {"300 K": [1.2, 1.2, 1.3, 1.6], "600 K": [1.4, 1.4, 1.5, 1.7], "900 K": [1.5, 1.5, 1.6, 1.7]}, "highest_power_factor_over_relaxation_time_1e10_W_per_m_K2_s": {"300 K": 12, "600 K": 34, "900 K": 60}, "doping_at_that_power_factor_per_cm3": {"300 K": 2e+20, "600 K": 5e+20, "900 K": 8e+20}, "seebeck_coefficient_at_that_power_factor_microvolt_per_K": {"300 K": -105, "600 K": -136, "900 K": -142}, "gap_of_these_bands_eV": 2.85}, "ground_state": {"method": "r²SCAN", "program": "dft", "energy_above_hull_meV_per_atom": 14, "magnetic_order": "none"}, "notes_on_the_results": {"notes": ["The bands have a gap of 2.85 eV, against a gap of 2.86 eV without spin–orbit coupling.", "The sums count the calculated bands' states within 1.2 eV of the band edges, with BoltzTraP2's limit on the Fermi function's argument (fd._FD_XMAX) set to 60. For the second set, our script finds the mean squared velocity at each energy in bins of 0.005 meV, on up to eight randomly shifted k-meshes.", "BoltzTraP2 interpolated the bands from 927 k-points that symmetry leaves distinct, and misses further points near the edges by about 1 meV. The crystal's lattice planes lie up to 13.0 Å apart, so each k-point near a band edge was put on a line of 16 across the zone, at right angles to those planes. As a check, the sums were repeated with lines of half as many, and with a Fourier series that is smoother from one line to the next, each time with other random shifts. That changes the given tables of Seebeck coefficients and conductivities by 1% or less, with a coefficient's size taken as at least 86 μV/K and at most 500.", "The values without an axis are for grains of all orientations side by side. It can conduct under 5% as well along b as it does at best, so the coefficient there is of little use.", "The remaining notes are on the crystal's structure and ground state.", "The crystal lies 14 meV per atom above another structure of this formula, one built by analogy with a form of Nb₂O₅, in space group C2/c."]}, "run_times": {"this_property": ["r²SCAN+SOC single point with band energies, 6 runs (14 atoms, 50 k-points): from 14 s (bands at 48 k-points) to 3.4 min (bands at 223 k-points) on 16 vCPUs, summing to 5.8 min.", "BoltzTraP2, band interpolation and Boltzmann transport, 3 runs (14 atoms, 16 bands): from 23 s (497 irreducible k-points) to 39 s (927 irreducible k-points) on 4 vCPUs (AMD EPYC), summing to 95 s.", "Together these used 1.7 vCPU-hours."]}}